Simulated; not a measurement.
{"film": "hydrogenated amorphous silicon carbonitride (SiCN:H) with 21% H", "gas": "H₂O", "method": "Plane-wave PAW DFT in VASP 6.6.1, at Γ, in fixed periodic cells with one neutral molecule or atom of the gas. The learned potential PET-MAD-S 1.6, with D3, proposed the sites and paths, and chose the optimiser's steps. Any structure here was then relaxed on r²SCAN+rVV10's own forces, with a cutoff of 400 eV and VASP's standard PAW datasets for most non-metals. Those settings also gave the vibrations, and leave multiple bonds such as N₂'s about 1% too long. Energies are single points at those structures, with more accurate datasets and a cutoff of 600 eV, in r²SCAN+rVV10, rev-vdW-DF2, PBE0-D3(BJ) and r²SCAN. The last lacks long-range dispersion, and any of them may prefer another site or path than the first's. Spin is assumed to be absent. Energies have no zero-point or thermal term, unless they say so.", "cells": "The film is modelled by 5 periodic cells, with no surface, which were chosen from 12 for a low energy and a wide gap. Each was built from chosen groups, with no dangling bond, by Wooten, Winer and Weaire's bond switching on our own rough springs, at a chosen 2.35 g/cm³, so its chemistry is assumed, and a deposited film has more defects. The learned potential PET-MAD-S 1.6 then relaxed each, with or without a brief anneal, and kept whichever of 60 or more local disturbances lowered it, and r²SCAN+rVV10 relaxed it to zero stress. Relaxing them broke a few bonds in four of the five, so their gaps may be those of defects. This case tried 5 of them, with their atoms relaxed again in VASP.", "check_against_measurements": "This case has no verdict of its own. r²SCAN+rVV10's medians, with zero-point energy, were compared with measurements by marks that were set beforehand. Plain, melt-quenched amorphous SiO₂ passes, against silica glass. For He, Ne, H₂, O₂, Ar and N₂ the barriers to diffusion are off by 0.11 eV (14%) on average, and the permeabilities, at 200 to 1,000 °C, by a factor of 5. With Kr too, the permeabilities' activation energies are off by 0.16 eV (19%). Ar's barriers are too high, and O₂'s and N₂'s too low. SiO₂ of ordinary density that was built by bond switching is too open: its permeabilities are about 30 times too high, and their activation energies just miss their mark of 25%. A looser set of four barriers to diffusion, whose real films may differ from these cells, is off by 44%, and misses its mark of 35%. He's in amorphous ZrSiO₄ is within 1%, and water's is too low by under 10% in SiO₂ and by about a quarter in porous SiCOH, but H₂'s in hydrogenated carbon is six times too high. Against membranes that probably have pores or defects, with no mark, the activation energies of He and H₂ in SiC:H are six to eight times too high, and in the most methylated SiCOH, He's is about 20% too high and CO₂'s a third of the measured one. So a deposited film may pass a gas far more easily than these cells do.", "known_errors": "These are of the barrier to permeation in r²SCAN+rVV10, with percentages of the values' mean size. A case's cells scatter by 0.42 eV (37%) on average, as a standard deviation, so a median of five is itself rough. In cells of 22 films, nearly all of light elements, eight k-points or single points in a second code (our DFT code) each moved it by under 0.01 eV (under 1%) on average. Relaxing at the final settings moved it by 0.02 eV (1%), mostly through one cell that fell by a fifth. In the learned potential, eight copies of the cell with one molecule lowered it by 0.04 eV (3%) on average, and by up to 0.12 eV, in the 20 that converged. A harder search from another seed gave the same value, to 0.03 eV, in 24 of 28 cells, a lower one in two, a higher one in one, and no path in one. ", "film_alone": {"atoms_in_a_cell": {"Si": 46, "N": 32, "C": 26, "H": 28}, "density_g_per_cm3": 2.45, "median_gap_at_Γ_eV": {"r²SCAN+rVV10": 1.91, "rev-vdW-DF2": 1.65, "PBE0-D3(BJ)": 3.42, "r²SCAN": 1.92}}, "definitions": "A cell's path is the lowest that was found on which the gas can go on without end, in any one direction, through the periodic film. A window is a narrow place between two voids, and a top is a maximum of the energy along a path. The barrier to permeation is the highest top's energy minus the free gas's, and is negative where the whole path lies below that. The barrier to diffusion is that top's energy minus the cell's lowest site's, for a gas that has come to equilibrium among the sites. The gas has to stay whole, with no new covalent bond, though it may bind to a metal's ion, and H₂O, NH₃, HF and H₂ to any cation. Nothing here includes pinholes, cracks, grain boundaries, pores wider than a cell or transport after a reaction, any of which can carry far more in a real film. The potential searched the windows, dropping any hop in which the gas reacts, and it alone shows that a path joins up. DFT converged those of its tops that could be the highest, and their rivals, and then relaxed to both sides of the highest. A ring is a loop of the film's bonds at that top. The gas is followed in straight lines from the top to the minima on both sides, and may cross the smallest ring well before or after the top, which counts only if that ring is still whole. A larger ring is also named if one was found around the gas at the top. A top's lowest vibration is taken for the one along the path, and is left out. The gas's vibrations are harmonic, with the film held. One whose force constant is negative or under 0.05 eV/Å² is listed as soft, and is raised to that wherever it's used. The film's strain energy is that of its atoms as they stand, with the gas taken away, minus the relaxed film's. Two of the film's atoms count as bonded up to 0.33 Å beyond their covalent radii's sum, but not a metal to a metal, Si or Ge, nor two cations that only share an edge. A bond is listed as broken or made only if their distance also changes by more than 0.5 Å.", "cells_with_a_value": 4, "doubts": ["Some of these results are doubtful; see the notes after them."], "median_barrier_to_permeation_eV": {"r²SCAN+rVV10": 0.95, "rev-vdW-DF2": 1.14, "PBE0-D3(BJ)": 0.88, "r²SCAN": 1.15}, "methods_with_dispersion_agree_on_that": {"on_the_sign": true, "spread_eV": 0.26, "as_a_percent_of_r²SCAN+rVV10's": 27}, "median_barrier_to_diffusion_eV": {"r²SCAN+rVV10": 1.69, "rev-vdW-DF2": 1.81, "PBE0-D3(BJ)": 1.56, "r²SCAN": 1.67}, "r²SCAN+rVV10's_medians_with_the_gas's_zero-point_energy_eV": {"permeation": 1.05, "diffusion": 1.7}, "rough_permeability": {"about": "By transition-state theory at each cell's highest top alone: (kT/h) × (q_top/q_gas) × exp(−E/kT) × L²/(3V) ÷ RT. E is the barrier to permeation with no zero-point energy, L the path's repeat and V the cell's volume. q_top is the partition function of the gas's vibrations there, less the lowest, and q_gas the free ideal gas's in a unit volume, both from the bottoms of their wells. Every method takes r²SCAN+rVV10's vibrations. For a dilute gas, the flux through a film is this times the difference in pressure, divided by the thickness. It leaves out other paths and tops, tunnelling, the film's own motion and any change in the film on heating. It's therefore uncertain by a power of ten at best, and by many where the barrier is high, the film is cold or the cells differ. At 25 °C the median cell's lowest site would be half full at about 1e1 Pa, above which the gas isn't dilute and this may not hold.", "median_log10_of_mol_per_m_s_Pa": {"25 °C": {"r²SCAN+rVV10": -32.9, "rev-vdW-DF2": -36.1, "PBE0-D3(BJ)": -31.7, "r²SCAN": -36.3}, "200 °C": {"r²SCAN+rVV10": -26.5, "rev-vdW-DF2": -28.6, "PBE0-D3(BJ)": -25.8, "r²SCAN": -28.7}, "400 °C": {"r²SCAN+rVV10": -23.2, "rev-vdW-DF2": -24.7, "PBE0-D3(BJ)": -22.7, "r²SCAN": -24.7}}, "r²SCAN+rVV10's_in_each_cell": {"25 °C": [-38.6, -107.9, -27.1, -16.0], "200 °C": [-30.1, -74.2, -22.9, -15.8], "400 °C": [-25.7, -57.2, -20.7, -15.7]}}, "by_cell": {"cell 1": {"search": "The potential tried 72 windows and relaxed 34 hops among 39 sites, in 31,024 force calls. The path repeats after 11.3 Å. DFT was run at 1 of its 6 tops, and at 0 of rival paths.", "highest_top": {"energy_above_the_free_gas_eV": {"r²SCAN+rVV10": 1.28, "rev-vdW-DF2": 1.5, "PBE0-D3(BJ)": 1.2, "r²SCAN": 1.48}, "r²SCAN+rVV10": {"it_is": "a converged saddle", "zero-point_energy_above_the_free_gas's_eV": 0.11, "gas's_wavenumbers_per_cm": [240, 320, 370, 480, 500, 1580, 3710, 3820], "gas's_bonds_Å": [0.966, 0.968], "nearest_contacts_Å": "H···H 1.71, O···H 1.77, H···H 2.01, O···H 2.05, H···C 2.15, O···H 2.16", "gas's_Bader_charge": -0.02, "from_its_centre_to_the_untouched_film's_nearest_atom_Å": 1.42, "film's_largest_move_Å": "H 0.56", "film's_strain_energy_eV": 0.59, "film's_bonds_changed": "none", "gas's_atoms_from_its_centre_Å": "O -0.06 -0.02 -0.03; H 0.36 0.86 -0.04; H 0.54 -0.57 0.49", "film's_atoms_within_4_Å_of_that_centre": "H -0.65 0.10 -1.69; H 0.19 0.46 1.80; H -1.72 0.61 0.99; H -0.77 -1.53 -1.41; H 2.49 -0.24 0.12; H -0.67 1.82 -1.69; H -0.85 -2.00 1.45; C -0.72 0.94 -2.35; C 0.03 -2.23 -1.64; C 2.46 -1.31 -0.14; Si 1.74 -1.62 -1.92; N -2.53 1.14 1.33; Si 0.27 1.50 2.76; C -0.16 -2.85 1.36; Si 1.75 -2.57 1.16; H 2.33 1.93 -1.57; Si -0.03 -3.51 -0.33; Si 0.90 1.03 -3.28; N 1.96 -0.37 -3.09; N 0.13 3.15 2.22; H 3.53 -1.60 -0.13; H 3.34 1.51 1.28; Si -2.49 1.06 -2.90"}}, "barrier_to_diffusion_eV": {"r²SCAN+rVV10": 2.0, "rev-vdW-DF2": 2.11, "PBE0-D3(BJ)": 1.86, "r²SCAN": 1.96}, "the_step_across_that_top_in_r²SCAN+rVV10": {"gas's_move_Å": 6.1, "film's_largest_move_Å": 0.5, "smallest_ring_found_that_the_gas_passes_through": "Si₉C₄N₅", "top_above_the_minima_on_its_two_sides,_at_the_relaxations'_settings_eV": [1.43, 2.02]}}, "cell 2": {"search": "The potential tried 72 windows and relaxed 56 hops among 49 sites, in 28,924 force calls. The path repeats after 10.9 Å. DFT was run at 1 of its 11 tops, and at 1 of rival paths.", "highest_top": {"energy_above_the_free_gas_eV": {"r²SCAN+rVV10": 5.34, "rev-vdW-DF2": 5.17, "PBE0-D3(BJ)": 5.16, "r²SCAN": 5.59}, "r²SCAN+rVV10": {"it_is": "a converged saddle", "zero-point_energy_above_the_free_gas's_eV": 0.13, "gas's_wavenumbers_per_cm": [580, 640, 910, 1010, 1180, 1610, 2400, 3000], "gas's_bonds_Å": [1.0, 1.027], "nearest_contacts_Å": "H···C 1.51, H···N 1.77, O···Si 1.87, H···Si 2.02, H···C 2.11, H···Si 2.14", "gas's_Bader_charge": -0.21, "from_its_centre_to_the_untouched_film's_nearest_atom_Å": 1.4, "film's_largest_move_Å": "H 0.90", "film's_strain_energy_eV": 2.71, "film's_bonds_changed": "none", "gas's_atoms_from_its_centre_Å": "O 0.02 0.06 -0.01; H -0.81 -0.35 -0.39; H 0.49 -0.64 0.56", "film's_atoms_within_4_Å_of_that_centre": "Si 0.61 1.19 -1.37; H 1.10 -0.96 -1.57; Si -1.08 1.61 1.03; C 1.82 -0.19 -1.24; N -0.96 1.85 -0.77; C -1.72 -0.06 1.49; C 0.96 -1.91 1.23; Si -0.79 -1.64 1.96; Si 2.42 -1.18 0.26; N -2.24 -1.16 -1.03; H 0.85 1.25 2.48; Si -3.04 -0.29 0.27; C 0.13 2.08 2.41; N 1.51 2.64 -1.08; Si -1.61 -2.72 -0.73; H 2.50 -0.29 -2.06; H -2.34 0.24 2.32; N 0.39 0.98 -3.14; H 1.51 -2.20 2.13; Si -2.46 1.87 -1.58; Si 0.38 -3.50 0.47; H 2.31 -2.27 -1.52; H 0.01 -1.46 -3.28; C 0.01 -3.37 -1.33; C -1.46 -3.18 1.10; H 0.69 2.97 2.07; N 3.39 -0.59 1.57; N -2.30 2.82 1.15; Si -2.47 -1.04 -2.76; N 2.95 -2.45 -0.74"}}, "barrier_to_diffusion_eV": {"r²SCAN+rVV10": 5.9, "rev-vdW-DF2": 5.67, "PBE0-D3(BJ)": 5.73, "r²SCAN": 5.94}, "the_step_across_that_top_in_r²SCAN+rVV10": {"gas's_move_Å": 3.3, "film's_largest_move_Å": 3.0, "smallest_ring_found_that_the_gas_passes_through": "Si₄C₃N", "top_above_the_minima_on_its_two_sides,_at_the_relaxations'_settings_eV": [3.31, 4.1]}}, "cell 3": {"search": "The potential tried 71 windows and relaxed 30 hops among 27 sites, in 25,546 force calls. The path repeats after 10.7 Å. DFT was run at 1 of its 8 tops, and at 1 of rival paths.", "highest_top": {"energy_above_the_free_gas_eV": {"r²SCAN+rVV10": 0.62, "rev-vdW-DF2": 0.79, "PBE0-D3(BJ)": 0.56, "r²SCAN": 0.83}, "r²SCAN+rVV10": {"it_is": "a converged saddle", "zero-point_energy_above_the_free_gas's_eV": 0.09, "gas's_wavenumbers_per_cm": [170, 230, 410, 710, 990, 1540, 2880, 3770], "gas's_bonds_Å": [0.965, 1.005], "nearest_contacts_Å": "H···N 1.52, H···H 1.59, O···H 1.80, H···H 1.92, O···H 2.20, H···Si 2.30", "gas's_Bader_charge": -0.08, "from_its_centre_to_the_untouched_film's_nearest_atom_Å": 1.68, "film's_largest_move_Å": "H 0.42", "film's_strain_energy_eV": 0.53, "film's_bonds_changed": "none", "gas's_atoms_from_its_centre_Å": "O 0.04 -0.01 -0.05; H 0.12 -0.45 0.81; H -0.68 0.68 0.00", "film's_atoms_within_4_Å_of_that_centre": "H -0.87 -0.51 -1.53; H 1.47 -1.29 0.75; H 0.93 1.02 -1.77; N -1.32 2.05 -0.20; H -1.40 1.98 -1.21; N -1.15 -0.92 -2.43; Si 0.88 -2.62 0.84; H 1.20 -2.17 -1.50; Si 0.11 2.89 0.49; N -0.75 -2.53 1.55; Si -0.79 0.98 2.88; C 1.13 0.80 -2.82; C 0.47 2.23 2.22; H 1.43 1.70 2.34; C 0.59 -3.04 -1.19; H 1.97 0.08 -2.85; N -0.09 -0.51 3.47; C -2.59 1.02 2.18; Si -2.85 2.02 0.66; Si -1.10 -2.64 -2.16; H -3.02 0.03 2.02; H 3.47 -1.12 -0.07; Si -0.34 -0.04 -3.67; H -3.61 -1.04 0.53; H 1.82 3.04 -1.45; Si -0.91 -2.02 3.33"}}, "barrier_to_diffusion_eV": {"r²SCAN+rVV10": 1.38, "rev-vdW-DF2": 1.5, "PBE0-D3(BJ)": 1.25, "r²SCAN": 1.37}, "the_step_across_that_top_in_r²SCAN+rVV10": {"gas's_move_Å": 4.6, "film's_largest_move_Å": 0.3, "smallest_ring_found_that_the_gas_passes_through": "Si₈C₄N₄", "top_above_the_minima_on_its_two_sides,_at_the_relaxations'_settings_eV": [0.64, 1.19]}}, "cell 5": {"search": "The potential tried 71 windows and relaxed 28 hops among 28 sites, in 25,301 force calls. The path repeats after 11.3 Å. DFT was run at 2 of its 5 tops, and at 1 of rival paths.", "highest_top": {"energy_above_the_free_gas_eV": {"r²SCAN+rVV10": -0.04, "rev-vdW-DF2": 0.08, "PBE0-D3(BJ)": -0.06, "r²SCAN": 0.16}, "r²SCAN+rVV10": {"it_is": "a converged saddle", "zero-point_energy_above_the_free_gas's_eV": 0.09, "gas's_wavenumbers_per_cm": [160, 320, 360, 510, 700, 1620, 3370, 3700], "gas's_bonds_Å": [0.97, 0.983], "nearest_contacts_Å": "H···H 1.60, H···N 1.70, O···H 1.82, H···H 1.94, H···Si 2.58, H···Si 2.68", "gas's_Bader_charge": -0.07, "from_its_centre_to_the_untouched_film's_nearest_atom_Å": 1.71, "film's_largest_move_Å": "H 0.42", "film's_strain_energy_eV": 0.21, "film's_bonds_changed": "none", "gas's_atoms_from_its_centre_Å": "O -0.03 -0.04 0.04; H 0.67 0.60 0.23; H -0.17 0.00 -0.93", "film's_atoms_within_4_Å_of_that_centre": "H -0.02 -0.91 1.64; H 1.87 1.62 0.57; N -0.87 0.51 -2.39; H -1.74 0.12 -2.05; C 0.59 -1.56 2.26; H -1.66 -2.32 1.11; Si -0.65 2.21 -2.19; H 1.14 -0.90 2.97; Si 1.94 -2.40 1.28; C 0.02 3.30 -0.78; H 3.04 -1.46 0.79; Si 1.72 3.06 0.23; N 1.39 -3.25 -0.19; H 1.27 -0.12 -3.32; C -1.61 -3.27 0.58; H -3.64 0.62 -0.82; Si -0.12 -0.12 -3.80; N -2.89 -1.65 -1.86; H -0.35 1.80 3.38; H -2.03 1.73 2.83"}}, "barrier_to_diffusion_eV": {"r²SCAN+rVV10": 1.21, "rev-vdW-DF2": 1.09, "PBE0-D3(BJ)": 1.15, "r²SCAN": 1.2}, "the_step_across_that_top_in_r²SCAN+rVV10": {"gas's_move_Å": 3.6, "film's_largest_move_Å": 0.5, "smallest_ring_found_that_the_gas_passes_through": "Si₁₀C₆N₄", "top_above_the_minima_on_its_two_sides,_at_the_relaxations'_settings_eV": [0.51, 0.37]}}}, "notes_on_the_results": {"doubts": ["The gas broke up or bonded to the film in 193 of the learned potential's 958 relaxations to a site. Those runs are left out. Many starts force it into tight places, so that share isn't a likelihood. Such a reaction could hold it more tightly, or carry it through in another form. A path also has to go round any hop in which it reacts, which can make the barrier far higher.", "There is no value in cell 4. The learned potential found no endless path on which the gas that it was shown stays whole, so DFT had none to try.", "A cell with no path may be one of the higher ones, which would leave the medians too low.", "In cell 2, r²SCAN+rVV10 failed at 1 of the proposed tops, which the path then had to avoid, so it may be too high."]}, "run_times": ["r²SCAN+rVV10 relaxation and vibrations of the free gas, in VASP (3 atoms): 507 s on 16 vCPUs (Intel Xeon).", "single points in r²SCAN+rVV10, then rev-vdW-DF2, then r²SCAN, then PBE0-D3(BJ), in VASP, 15 runs (3 to 135 atoms): 158 to 1,603 s each on 16 vCPUs (AMD EPYC, Intel Xeon).", "r²SCAN+rVV10 relaxation of the film alone, in VASP, 7 runs (132 atoms): 229 to 448 s each on 16 vCPUs (AMD EPYC, Intel Xeon).", "the search for sites and paths with the learned potential PET-MAD-S 1.6, 5 runs (135 atoms): 2,381 to 7,150 s each on 16 vCPUs (AMD EPYC, Intel Xeon).", "r²SCAN+rVV10 relaxation of the gas at a site, in VASP, 15 runs (135 atoms): 134 to 464 s each on 16 vCPUs (AMD EPYC, Intel Xeon).", "r²SCAN+rVV10 search for the saddle at a top, in VASP, 8 runs (135 atoms): 374 to 2,807 s each on 16 vCPUs (AMD EPYC, Intel Xeon).", "r²SCAN+rVV10 relaxations from both sides of the highest top, in VASP, 4 runs (135 atoms): 1,714 to 1,891 s each on 16 vCPUs (AMD EPYC).", "single points in r²SCAN+rVV10, in VASP, 9 runs (132 atoms): 209 to 424 s each on 16 vCPUs (AMD EPYC, Intel Xeon).", "r²SCAN+rVV10 vibrations of the gas in the held film, in VASP, 9 runs (135 atoms): 819 to 1,238 s each on 16 vCPUs (AMD EPYC)."]}